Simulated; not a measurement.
{"formula": "Y2Rh4Ge3Sb", "space_group": "P-4m2", "property": "orbital make-up of the electronic states", "method": {"name": "r²SCAN, with Löwdin's projections of the states", "program": "our DFT code", "known_error": "In our tests on 61 crystals, our DFT code and VASP agreed within 0.05 eV on a centre and 1 point on a share nine times in ten, but another choice of orbitals often changes a share by 10 to 60% of itself, and typically moves a centre by 0.1 eV, or by 0.3 for an early metal's d and 0.7 for a metal's p."}, "notes": ["Our DFT code projects the states on free atoms' orbitals, made orthogonal by Löwdin's method, and our own script averages over energy, so counts and shares are approximate.", "A shell's centre is the mean energy of the middle 80% of its filled states, over all its element's atoms, and its marks are the means around their 10% and 90% points. Its count includes its share of the bonds, so a formally empty shell has one too.", "Energies are from the Fermi level, and states are counted down to −12 eV, or −17 for Y 4d, Ge 4s, Ge 4p, Sb 5s and Sb 5p. A shell may have gaps between its marks, so its centre is a mean and needn't be a level. Weight in a distant band can pull a mark far out, and the centre too.", "Densities of states are of both spins, and are converged to about 5%, except beside narrow peaks and in dips. Those at the Fermi level are averaged over about 0.1 eV, so beside a steep edge they take in its tail.", "The rest of the states lies in shells that aren't named, such as most elements' outer s, or in no orbital, as between the atoms. Most metals' empty p shells aren't projected on, so their neighbours' counts and shares take in part of that weight.", "The d shell of Y is wide enough to take in part of the neighbours' states, so its weight in the filled states and at the Fermi level can be too high.", "These states are calculated without spin–orbit coupling, which would split Sb 5p."], "values": {"filled_shells": {"Y 4d": {"electrons_per_atom": 1.9, "centre_eV": -2.6, "lower_mark_eV": -7.6, "upper_mark_eV": -0.3}, "Rh 4d": {"electrons_per_atom": 8.4, "centre_eV": -2.94, "lower_mark_eV": -5.0, "upper_mark_eV": -1.3}, "Ge 4s": {"electrons_per_atom": 1.4, "centre_eV": -9.37, "lower_mark_eV": -10.7, "upper_mark_eV": -4.7}, "Ge 4p": {"electrons_per_atom": 2.8, "centre_eV": -3.74, "lower_mark_eV": -5.9, "upper_mark_eV": -0.9}, "Sb 5s": {"electrons_per_atom": 1.4, "centre_eV": -10.7, "lower_mark_eV": -12.4, "upper_mark_eV": -5.2}, "Sb 5p": {"electrons_per_atom": 3.2, "centre_eV": -4.42, "lower_mark_eV": -7.8, "upper_mark_eV": -0.9}}, "states_at_the_fermi_level_per_eV_per_atom": 0.4, "mean_states_per_eV_per_atom_in_ranges_from_the_fermi_level": {"−1.5 to 0 eV": 0.55, "−0.3 to 0 eV": 0.44, "0 to 0.3 eV": 0.42, "0 to 1.5 eV": 0.48}, "shares_at_the_fermi_level_percent": {"Rh 4d": 35, "Y 4d": 28, "Ge 4p": 21, "Sb 5p": 4, "Ge 4s": 4, "Sb 5s": 1, "the rest": 6}, "states_at_the_fermi_level_per_eV_per_atom_of_its_element": {"Y 4d": 0.57, "Rh 4d": 0.35, "Ge 4s": 0.05, "Ge 4p": 0.27, "Sb 5s": 0.055, "Sb 5p": 0.18}}, "structure": {"cell": {"a": 4.211, "c": 10.312}, "sites": [["Y", "2g", 0, 0.5, 0.242], ["Rh", "1a", 0, 0, 0], ["Rh", "1b", 0.5, 0.5, 0], ["Rh", "2g", 0, 0.5, 0.6396], ["Ge", "1c", 0.5, 0.5, 0.5], ["Ge", "2g", 0, 0.5, 0.8731], ["Sb", "1d", 0, 0, 0.5]], "relaxed_in": "r²SCAN", "starting_structure": "a calculated one from the Alexandria database"}, "ground_state": {"method": "r²SCAN", "program": "our DFT code", "energy_above_hull_meV_per_atom": 85, "magnetic_order": "none"}, "notes_on_the_results": {"notes": ["Within 1.5 eV of the Fermi level the density of states, per eV and atom and averaged over about 0.1 eV, is highest (0.73) at −1.45 eV. Within 1.5 eV of the Fermi level it is lowest (0.36) at +1.30 eV."]}, "run_times": {"this_property": ["Our DFT code, r²SCAN single point with density of states (10 atoms, 324 k-points, 1,792-point k-mesh for the density of states): 32 s on 16 vCPUs (AMD EPYC)."]}}